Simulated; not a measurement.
{"formula": "Sr2GaSnN", "space_group": "P2_1/m", "property": "electric field gradients and quadrupole couplings", "method": {"name": "r²SCAN+rVV10", "program": "dft", "known_error": "In our tests on 74 crystals, 83 quadrupole couplings of various elements lay typically 10% from the measured ones, and within 25% four times in five, though small ones can be far off."}, "notes": ["The gradients are for atoms at rest. Vzz is the tensor's principal value of largest size. A coupling is the size of eQVzz/h, for the isotope's tabulated quadrupole moment Q (Stone, IAEA, INDC(NDS)-0833, 2021). A site's number counts its element's sites in the structure's order.", "Spin–orbit coupling is left out, which can move the gradients at and beside Sn. In our tests it moved some heavy elements' by next to nothing, and Bi's in Bi₂Se₃ by over half."], "caution": "Some of these results are doubtful; see the notes after them.", "structure": {"cell": {"a": 7.07, "b": 4.231, "c": 8.929, "beta": 108.89}, "sites": [["Sr", "2e", 0.1923, 0.25, 0.3707], ["Sr", "2e", 0.1966, 0.25, 0.9676], ["Ga", "2e", 0.5484, 0.25, 0.7615], ["Sn", "2e", 0.6799, 0.25, 0.2998], ["N", "2e", 0.8281, 0.25, 0.8333]], "relaxed_in": "r²SCAN+rVV10", "starting_structure": "a calculated one, made by putting other elements into a structure from the Materials Project or the Crystallography Open Database and relaxing it with the learned potential PET-OMat"}, "values": {"sites": {"Sr1": {"Vzz_1e21_V_per_m2": -3.31, "asymmetry": 0.94, "isotope": "87Sr", "quadrupole_coupling_size_MHz": 24.4, "highest_NQR_line_MHz": 3.76}, "Sr2": {"Vzz_1e21_V_per_m2": -3.44, "asymmetry": 0.87, "isotope": "87Sr", "quadrupole_coupling_size_MHz": 25.4, "highest_NQR_line_MHz": 3.96}, "Ga": {"Vzz_1e21_V_per_m2": 16.5, "asymmetry": 0.56, "Vzz_axis": "along c", "isotope": "69Ga", "quadrupole_coupling_size_MHz": 68.4, "highest_NQR_line_MHz": 36.0}, "Sn": {"Vzz_1e21_V_per_m2": 6.45, "asymmetry": 0.18}, "N": {"Vzz_1e21_V_per_m2": -2.08, "asymmetry": 0.66, "isotope": "14N", "quadrupole_coupling_size_MHz": 1.03, "highest_NQR_line_MHz": 0.939}}}, "ground_state": {"method": "r²SCAN+rVV10", "program": "dft", "energy_above_hull_meV_per_atom": 0, "magnetic_order": "none"}, "notes_on_the_results": {"notes": ["By Löwdin's projections, Ga's p orbital along the axis of Vzz holds 0.59 electrons, and the two across it 0.70 each on average. These counts move charge from anions to cations, so they compare only between sites with like neighbours, and to about 0.03 electron. In our tests an imbalance of under 0.2 electron followed the gradient poorly.", "At Sr1, Sr2, Sn and N, a coarser mesh of k-points may change the gradient by up to a quarter, or by 0.04 × 10²¹ V/m² where it is small.", "Where the asymmetry is near 1, Vzz's sign and axis say little.", "The remaining notes are on the crystal's structure and ground state.", "The ground state's bands, in r²SCAN+rVV10, touch or overlap only slightly, and that functional can close a real gap."]}, "run_times": {"this_property": ["r²SCAN+rVV10 single point with electric field gradients, 2 runs (10 atoms): 26 s (770 k-points) and 39 s (1,512 k-points) on 16 vCPUs (AMD EPYC).", "r²SCAN+rVV10 single point (10 atoms, 360 k-points): 33 s on 16 vCPUs (AMD EPYC).", "Together these used 26 vCPU-minutes."]}}